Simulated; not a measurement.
{"formula": "Y2MgZn4", "space_group": "C2/m", "property": "surface energy and work function", "of": {"face": "(0 0 1)", "termination": "half a plane of Mg, with Y at 1.47 Å beneath it as cut"}, "method": {"name": "r²SCAN on a slab", "program": "dft", "known_error": "In our r²SCAN tests, work functions were 0.2 eV too low on average and up to 0.7 (37 faces of 16 crystals), and five elements' mean surface energies within 21% of measurement; compounds' are untested."}, "notes": ["The surface stress is rough: in our test on one face of a metal, it went from 0.8 to 1.9 N/m with the mesh and the thickness.", "The cut leaves half of one plane on each side, and a face that ends in a whole plane can have very different values.", "The cut breaks 13.2 Mg–Zn (2.65 to 2.95 Å), 13.2 Y–Mg (3.33 to 3.45 Å) and 8.8 Y–Zn (3.20 Å) bonds per nm², for the two new faces together.", "The slab is bare and stoichiometric. A learned potential (PET-OMat) chose its cut and starting positions, from which r²SCAN relaxed it. A reconstruction may have been missed, and no other thickness was tried."], "structure": {"cell": {"a": 10.209, "b": 4.464, "c": 6.404, "beta": 107.26}, "sites": [["Y", "4i", 0.35, 0, 0.241], ["Mg", "2a", 0, 0, 0], ["Zn", "4i", 0.1011, 0, 0.4313], ["Zn", "4i", 0.3449, 0, 0.7396]], "relaxed_in": "r²SCAN", "starting_structure": "a calculated one from the Alexandria database", "slab": {"atoms": 42, "thickness_A": 18.3, "surface_cell": {"a": 4.46, "b": 10.21, "gamma": 90.0}}}, "values": {"surface_energy_J_per_m2": 1.05, "work_function_eV": 3.49, "tensile_surface_stress_averaged_over_directions_N_per_m": 0.9, "outer_atoms_move_out_from_slab_middle_A": {"Mg": 0.01}}, "ground_state": {"method": "r²SCAN", "program": "dft", "energy_above_hull_meV_per_atom": 35, "magnetic_order": "none"}, "notes_on_the_results": {"notes": ["Another cut of this face gives 1.06 J/m², as the mean of its two sides."]}, "run_times": {"this_property": ["The learned potential PET-OMat, first guess at the structure, which DFT may not use (7 atoms): 7 s on 4 vCPUs (AMD EPYC).", "The learned potential PET-OMat, screening and relaxations of candidate slabs, 3 runs (at most 112 atoms): from 21 s (1 face) to 2.0 min (15 faces) on 16 vCPUs, summing to 2.8 min.", "r²SCAN relaxation in a fixed cell, 5 runs (cell with vacuum): from 36 s (21 atoms, 81 k-points, 4 steps) to 1.9 min (42 atoms, 30 k-points, 5 steps) on 16 vCPUs (Intel Xeon), summing to 6.0 min.", "r²SCAN single point, 10 runs: from 13 s (7 atoms, 1,620 k-points) to 1.9 min (42 atoms, 63 k-points, cell with vacuum) on 16 vCPUs, summing to 8.7 min.", "Together these used 4.7 vCPU-hours.", "These runs were for 5 cuts of its faces together."]}}